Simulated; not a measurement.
{"formula": "Mg2ScTaN4", "space_group": "P2/m", "property": "elastic stiffness", "method": {"name": "r²SCAN, from the stresses under strains of about 1% with the atoms relaxed, at 0 K", "program": "dft", "known_error": "In our tests of r²SCAN on semiconductors and insulators without moments, the bulk modulus was typically 6% from the measured one (167 crystals), and the shear modulus 4%, mostly too high (57)."}, "notes": ["The constants are the independent ones, in Voigt's notation, with x along a and y in the plane of a and b.", "The first three moduli are a polycrystal's, as Hill's means of Reuss's and Voigt's bounds, and they give the sound speeds and the Debye temperature. The hydrostatic bulk modulus is a single crystal's, in the limit of zero pressure. The minimum conductivity is Cahill's estimate of what vibrations alone would carry in the same solid fully disordered, at high temperature, and isn't the crystal's.", "An elastically stable crystal can still have unstable vibrations.", "The values leave out spin–orbit coupling."], "values": {"bulk_modulus_GPa": 202, "shear_modulus_GPa": 150, "young_modulus_GPa": 360, "poisson_ratio": 0.2, "elastically_stable": true, "elastic_constants_GPa": {"C11": 384, "C12": 89.9, "C13": 80.7, "C22": 478, "C23": 76.9, "C33": 466, "C44": 157, "C55": 121, "C66": 144, "C15": 28.3, "C25": -28.5, "C35": -31.5, "C46": -44.4}, "density_g_per_cm3": 6.43, "hydrostatic_bulk_modulus_GPa": 201, "bulk_modulus_bounds_GPa": [201, 203], "shear_modulus_bounds_GPa": [143, 157], "universal_anisotropy_index": 0.48, "bulk_over_shear_modulus": 1.35, "young_moduli_along_x_y_z_GPa": [346, 442, 433], "linear_compressibilities_along_x_y_z_per_TPa": [1.89, 1.5, 1.59], "longitudinal_sound_speed_km_per_s": 7.9, "transverse_sound_speed_km_per_s": 4.83, "mean_sound_speed_km_per_s": 5.33, "debye_temperature_K": 721, "minimum_lattice_thermal_conductivity_W_per_m_K": 2.0}, "structure": {"cell": {"a": 5.36, "b": 3.119, "c": 5.409, "beta": 109.32}, "sites": [["Mg", "1a", 0, 0, 0], ["Mg", "1f", 0, 0.5, 0.5], ["Sc", "1e", 0.5, 0.5, 0], ["Ta", "1g", 0.5, 0, 0.5], ["N", "2m", 0.265, 0, 0.7409], ["N", "2n", 0.2662, 0.5, 0.2662]], "relaxed_in": "r²SCAN", "starting_structure": "a calculated one from the Alexandria database"}, "ground_state": {"method": "r²SCAN", "program": "dft", "energy_above_hull_meV_per_atom": 24, "magnetic_order": "none"}, "notes_on_the_results": {"notes": ["The remaining notes are on the crystal's structure and ground state.", "At its size, the gap in r²SCAN is typically 20 to 40% too narrow, by our tests, and can be under half the real one."]}, "run_times": {"this_property": ["r²SCAN relaxation in a fixed cell for the elastic constants, 8 runs (8 atoms, 616 k-points, 3 steps): 11 to 20 s each on 16 vCPUs (AMD EPYC), summing to 1.9 min."]}}